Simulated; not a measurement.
{"formula": "Y5BiP6", "space_group": "C2/m", "property": "band gap", "method": {"name": "HSE06, without phonons or spin–orbit coupling, but for the values that name the coupling", "program": "dft", "known_error": "In our tests on 27 semiconductors to which it gave under 1 eV, HSE06 missed the measured gap by 0.2 eV on average."}, "notes": ["The change that spin–orbit coupling makes to the gap is from HSE06 made self-consistent with it.", "In our tests on 16 gaps under 4 eV, HSE06 with the coupling was 0.2 eV narrower than measured on average, and it can be 1 eV narrower in an ionic crystal.", "Coordinates of k are in the reciprocal axes of the conventional cell."], "structure": {"cell": {"a": 7.006, "b": 12.138, "c": 7.002, "beta": 109.48}, "sites": [["Y", "2a", 0, 0, 0], ["Y", "4g", 0, 0.3345, 0], ["Y", "4h", 0, 0.1674, 0.5], ["Bi", "2d", 0, 0.5, 0.5], ["P", "4i", 0.246, 0, 0.7542], ["P", "8j", 0.2465, 0.1693, 0.2475]], "relaxed_in": "r²SCAN", "starting_structure": "a calculated one from the Alexandria database"}, "values": {"band_gap_eV": 0.28, "gap_type": "indirect", "valence_top_at": "Γ", "conduction_bottom_at": "zone-boundary point k = (0, 1, 0)", "least_direct_gap_eV": 1.2, "least_direct_gap_at": "zone-boundary point k = (0.5, 0.5, −0.5)", "band_gap_with_spin_orbit_eV": 0.23, "least_direct_gap_with_spin_orbit_eV": 1.19}, "ground_state": {"method": "r²SCAN", "program": "dft", "energy_above_hull_meV_per_atom": 68, "band_gap_eV": 0.07, "band_gap_with_spin_orbit_eV": 0.0, "magnetic_order": "none"}, "run_times": {"this_property": ["HSE06 single point with band energies, 2 runs (12 atoms, bands at 2 k-points): 13 s (18 k-points) and 22 s (4×4×4 k-mesh) on 16 vCPUs (AMD EPYC).", "HSE06+SOC single point with band energies (12 atoms, 18 k-points, bands at 2 k-points): 76 s on 16 vCPUs (AMD EPYC).", "Together these used 30 vCPU-minutes."]}}